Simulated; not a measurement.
{"subject": "4H-SiC with Mn on 1.56% of the C sites (7.6×10²⁰ cm⁻³)", "series": ["Dopants on 1.56% of the C sites of 4H-SiC (7.6×10²⁰ cm⁻³)", "Mn on C in 4H-SiC"], "host": {"name": "4H-SiC", "space_group": "P6_3mc", "conventional_vectors_ang": {"a": [1.539, -2.665, 0.0], "b": [-3.078, 0.0, 0.0], "c": [0.0, 0.0, -10.077]}, "about": "Its lattice was relaxed beforehand in our DFT code, with r²SCAN.", "conduction_edge_at": "M", "valence_edge_at": "Γ"}, "cell": {"about": "One neutral dopant in a periodic cell with the undoped lattice, so the dopants form an ordered array, all of them substitutional, with no pairs, clusters or compensating defects. It doesn't show whether so much can be dissolved, or how much of it would be active in a real sample. In particular, one neutral dopant can't form a negative DX centre by taking another's electron.", "formula": "Si64C63Mn", "nearest_dopants_apart_ang": 10.1, "vectors_ang": [[0.0, 0.0, 10.077], [12.311, 0.0, 0.0], [-6.156, 10.662, 0.0]]}, "structure": {"method": "r²SCAN in VASP 6.6.1 (our patched build), on a k-mesh of 3×3×3, through Γ, with our own optimiser. PBEsol first relaxed 9 starts with no symmetry in a cell of 72 atoms: the dopant on each of the 2 distinct sites, and on the best one or two, with its neighbours moved out or in, with a bond broken in either of two ways, and shaken. r²SCAN then relaxed the lowest few there, each with the symmetry that it nearly had, and the best once more with no symmetry and a bond stretched. The lowest, and up to three others that might be lower at this concentration, were then relaxed in this cell. A form with less symmetry is taken only if it's lower by about 0.03 eV. In r²SCAN, a dopant whose valence differs from the replaced atom's began with a moment, and unless one is given lost it, or was lower without it. A hybrid's own relaxation, which wasn't run, might trap a carrier that this leaves free.", "known_error": "The search can miss a lower form for a dopant with two or more spare electrons. ", "site": "C 2b, beside 4 Si (hexagonal)", "point_group": "m", "keeps_the_site's_symmetry": false, "dopant's_move_ang": 0.98, "bonds_ang": ["Si 2.071", "Si 2.093", "Si 2.093", "C 2.378", "C 2.378", "Si 2.538"], "moment_bohr_magnetons": 1.0, "the_replaced_atom's_bonds_ang": ["Si 1.883", "Si 1.883", "Si 1.883", "Si 1.895"], "atoms_near_the_dopant_ang": ["Mn 0.000 0.000 0.000", "Si -0.938 0.542 -1.765", "Si 0.850 1.501 1.187", "Si -0.875 -1.486 1.187", "C 0.764 -2.214 0.409", "C 2.300 0.445 0.409", "Si -2.053 1.185 0.905", "C 0.752 1.354 -2.124", "C -0.797 -1.328 -2.124", "Si 0.764 -2.211 -1.493", "Si 2.297 0.443 -1.493", "Si 2.308 -1.333 1.049", "C 0.808 3.191 0.426", "C -2.359 -2.295 0.426", "C 2.309 -1.333 -2.121", "C 0.812 1.372 3.021", "C -0.782 -1.389 3.021", "Si 0.767 3.125 -1.470", "Si -2.322 -2.227 -1.470", "C -2.434 1.406 -2.241", "Si 0.767 -0.443 3.555", "C -2.258 3.064 0.379", "C -3.782 0.424 0.379", "C -2.249 1.298 2.870", "C 2.304 -1.330 2.928", "Si -2.319 3.135 -1.505", "Si -3.875 0.441 -1.505"], "other_forms": [{"energy_over_it_eV": 0.08, "site": "C 2b, beside 4 Si (hexagonal)", "point_group": "3m", "keeps_the_site's_symmetry": true, "dopant's_move_ang": 1.16, "bonds_ang": ["Si 2.090", "Si 2.090", "Si 2.090", "C 2.244", "C 2.244", "C 2.244", "Si 2.691", "Si 2.691", "Si 2.691", "Si 2.806"], "moment_bohr_magnetons": 1.0}], "notes": ["Another site or form lies close, and the other methods might prefer it."]}, "lattice_strain": {"method": "r²SCAN in VASP 6.6.1 (our patched build): the doped cell's stress, less the undoped cell's and corrected for the plane waves' cutoff and the forces left on its atoms, over the host's stiffness. This is the strain that would free the cell, to first order, averaged over the dopant's orientations. It includes the free carriers' own effect. The bands below are at the undoped lattice, and the gap's further change is the undoped host's under this strain, in r²SCAN.", "known_error": "Against measured lattices, for 17 dopants in Si, Ge, diamond, GaAs, GaSb and two oxides, the median error in the strain over the dopants' density was 0.25 Å³, or 9%, with every sign right, which passed our check. In those oxides, Nb's in SrTiO₃ was 1% too large, and Sn's in In₂O₃ 37% too small. It has no layered host.", "mean_linear_strain_percent": 0.181, "by_axis_percent": {"across c": 0.106, "along c": 0.331}, "linear_strain_over_the_dopants'_density_ang3": 2.4, "gap's_further_change_eV": -0.017}, "bands": {"method": "Each method is a self-consistent run in VASP 6.6.1 (our patched build) on the structure above, with a Gaussian smearing of 0.08 eV and no spin–orbit coupling. Our own script unfolds its orbitals by projecting them on the host's Bloch states. A doped cell's band edge is where most of the weight of the host's edge state has gone, so the dopant's own states may lie in the gap beyond it. Where the dopant splits degenerate states, an edge or valley is the mean of those that fold onto one k-point of the cell. Changes are from the same cell with no dopant, and an edge's own shift is against the mean potential at the cores of the host's atoms beyond the dopant's neighbours. A share on an atom is that of the weight within all the atoms' spheres. Carriers count as free where over half of their orbital (or 35%, if that gives a whole number of them) lies on the host's few states nearest the edge, or nearly all on its nearest dozen, and the edge itself holds some. Two filled orbitals that share one such state evenly count as one. The plane waves reach 430 eV, with the PAW files C_GW, Mn_pv and Si_GW. Levels are from the doped cell's valence edge, and their ranges are over the k-points that were run. The dopant's own are the states with over a quarter of their weight on it, within the energies that were looked at. For these levels, an edge that isn't well defined is taken as the undoped cell's, aligned by the potential at the cores, or, in a cell with no free carriers or partly filled band, as its lowest empty level, if that is higher.", "known_error": "Which of a dopant's carriers are bound, and its own levels, weren't checked against measurements, and one dopant in a cell can't be a mixture of charge states. Mo on 6.25% of In₂O₃'s In sites has no free electrons here in HSE06, though measured Mo-doped films have 2 to 5×10²⁰ cm⁻³. In our tests on F in ZnO and Al in Si, a cutoff of 620 eV with finer grids moved the meta-GGAs' change of gap, Fermi level and mass by at most 1%. For Al in 54 atoms of Si, a finer k-mesh moved HSE06's by 3%, 1% and under 1%. The array's shape matters. For 147 dopants in two shapes of cell, scaled to one concentration, r²SCAN's change of gap differed by a median of 0.012 eV (28% of it), and for one in ten by over 0.04 eV, or more than its own size. ", "r²SCAN, a meta-GGA": {"k_mesh": "3×3×3, through Γ", "spin": "It was started with a moment, and the array's moments are all parallel. An edge's level is the two spins' mean.", "outcome": "It gives no free carriers.", "moment_bohr_magnetons": {"cell": 1.0, "in_the_dopant's_sphere": 1.23, "in_its_neighbours'": -0.12}, "undoped_gap_eV": 2.605, "conduction_edge": {"shift_eV": -0.054, "weight_kept_percent": 77, "on_the_dopant_percent": 9.7, "split_in_the_minority_spin_between": [{"shift_eV": -0.227, "weight_percent": 26}, {"shift_eV": 0.031, "weight_percent": 51}, {"shift_eV": 0.085, "weight_percent": 12}], "minority_spin_over_majority_eV": -0.006}, "valence_edge": {"note": "It isn't well defined, since the dopant spreads its weight over levels that lie well apart.", "split_in_the_majority_spin_between": [{"shift_eV": -0.129, "weight_percent": 54}, {"shift_eV": 0.014, "weight_percent": 9}, {"shift_eV": 0.104, "weight_percent": 24}]}, "gap_between_the_cell's_filled_and_empty_bands_at_the_k_points_run_eV": 0.93, "impurity_bands_in_the_gap": [{"spin": "minority", "mean_eV": 0.05, "range_eV": [-0.03, 0.13], "filled_percent": 100, "on_the_dopant_percent": 50, "on_its_neighbours_percent": 14, "can_hold_electrons": 1}, {"spin": "majority", "mean_eV": 0.29, "range_eV": [0.25, 0.33], "filled_percent": 100, "on_the_dopant_percent": 66, "on_its_neighbours_percent": 9, "can_hold_electrons": 1}, {"spin": "minority", "mean_eV": 0.37, "range_eV": [0.3, 0.49], "filled_percent": 100, "on_the_dopant_percent": 49, "on_its_neighbours_percent": 18, "can_hold_electrons": 1}, {"spin": "majority", "mean_eV": 0.73, "range_eV": [0.59, 0.85], "filled_percent": 100, "on_the_dopant_percent": 78, "on_its_neighbours_percent": 3, "can_hold_electrons": 2}, {"spin": "minority", "mean_eV": 0.8, "range_eV": [0.76, 0.82], "filled_percent": 100, "on_the_dopant_percent": 65, "on_its_neighbours_percent": 12, "can_hold_electrons": 1}, {"spin": "minority", "mean_eV": 1.35, "range_eV": [1.29, 1.38], "filled_percent": 100, "on_the_dopant_percent": 74, "on_its_neighbours_percent": 7, "can_hold_electrons": 1}], "dopant's_own_levels": [{"shell": "d", "lies": "in the gap", "spin": "majority", "mean_eV": 0.07, "range_eV": [-0.36, 0.33], "filled_percent": 100, "on_the_dopant_percent": 56}, {"shell": "d", "lies": "in the gap", "spin": "minority", "mean_eV": 0.21, "range_eV": [-0.03, 0.49], "filled_percent": 100, "on_the_dopant_percent": 50}, {"shell": "d", "lies": "in the gap", "spin": "majority", "mean_eV": 0.72, "range_eV": [0.59, 0.85], "filled_percent": 100, "on_the_dopant_percent": 78}, {"shell": "d", "lies": "in the gap", "spin": "minority", "mean_eV": 0.8, "range_eV": [0.76, 0.82], "filled_percent": 100, "on_the_dopant_percent": 65}, {"shell": "d", "lies": "in the gap", "spin": "minority", "mean_eV": 1.35, "range_eV": [1.29, 1.38], "filled_percent": 100, "on_the_dopant_percent": 74}, {"shell": "d", "lies": "in the conduction band", "spin": "majority", "mean_eV": 2.62, "range_eV": [2.5, 2.72], "filled_percent": 0, "on_the_dopant_percent": 31}, {"shell": "d", "lies": "in the conduction band", "spin": "minority", "mean_eV": 3.09, "range_eV": [2.67, 3.79], "filled_percent": 0, "on_the_dopant_percent": 44}], "energies_looked_at_eV": [-1.2, 5.9]}, "TASK, a meta-GGA made for band gaps": {"k_mesh": "3×3×3, through Γ", "spin": "It was started with a moment, and the array's moments are all parallel. An edge's level is the two spins' mean.", "outcome": "It gives no free carriers.", "moment_bohr_magnetons": {"cell": 1.0, "in_the_dopant's_sphere": 1.43, "in_its_neighbours'": -0.21}, "undoped_gap_eV": 2.955, "gap_change_eV": -0.003, "conduction_edge": {"shift_eV": -0.068, "weight_kept_percent": 78, "on_the_dopant_percent": 11.0, "split_in_the_minority_spin_between": [{"shift_eV": -0.248, "weight_percent": 27}, {"shift_eV": 0.023, "weight_percent": 51}, {"shift_eV": 0.088, "weight_percent": 12}], "minority_spin_over_majority_eV": -0.004}, "valence_edge": {"shift_eV": -0.065, "weight_kept_percent": 73, "on_the_dopant_percent": 12.0, "split_in_the_majority_spin_between": [{"shift_eV": -0.158, "weight_percent": 38}, {"shift_eV": -0.025, "weight_percent": 14}, {"shift_eV": 0.047, "weight_percent": 34}, {"shift_eV": 0.261, "weight_percent": 7}], "minority_spin_over_majority_eV": -0.062}, "gap_between_the_cell's_filled_and_empty_bands_at_the_k_points_run_eV": 0.938, "impurity_bands_in_the_gap": [{"spin": "majority", "mean_eV": 0.29, "range_eV": [0.24, 0.33], "filled_percent": 100, "on_the_dopant_percent": 66, "on_its_neighbours_percent": 7, "can_hold_electrons": 1}, {"spin": "minority", "mean_eV": 0.42, "range_eV": [0.23, 0.67], "filled_percent": 100, "on_the_dopant_percent": 48, "on_its_neighbours_percent": 18, "can_hold_electrons": 2}, {"spin": "majority", "mean_eV": 0.62, "range_eV": [0.57, 0.66], "filled_percent": 100, "on_the_dopant_percent": 81, "on_its_neighbours_percent": 3, "can_hold_electrons": 1}, {"spin": "majority", "mean_eV": 1.0, "range_eV": [0.97, 1.04], "filled_percent": 100, "on_the_dopant_percent": 76, "on_its_neighbours_percent": 2, "can_hold_electrons": 1}, {"spin": "minority", "mean_eV": 1.11, "range_eV": [1.07, 1.14], "filled_percent": 100, "on_the_dopant_percent": 64, "on_its_neighbours_percent": 13, "can_hold_electrons": 1}, {"spin": "minority", "mean_eV": 1.68, "range_eV": [1.62, 1.72], "filled_percent": 100, "on_the_dopant_percent": 76, "on_its_neighbours_percent": 7, "can_hold_electrons": 1}], "dopant's_own_levels": [{"shell": "d", "lies": "in the gap", "spin": "majority", "mean_eV": 0.22, "range_eV": [-0.65, 0.66], "filled_percent": 100, "on_the_dopant_percent": 62}, {"shell": "d", "lies": "in the gap", "spin": "minority", "mean_eV": 0.42, "range_eV": [0.23, 0.67], "filled_percent": 100, "on_the_dopant_percent": 48}, {"shell": "d", "lies": "in the gap", "spin": "majority", "mean_eV": 1.0, "range_eV": [0.98, 1.04], "filled_percent": 100, "on_the_dopant_percent": 76}, {"shell": "d", "lies": "in the gap", "spin": "minority", "mean_eV": 1.11, "range_eV": [1.07, 1.14], "filled_percent": 100, "on_the_dopant_percent": 64}, {"shell": "d", "lies": "in the gap", "spin": "minority", "mean_eV": 1.68, "range_eV": [1.62, 1.72], "filled_percent": 100, "on_the_dopant_percent": 76}, {"shell": "d", "lies": "in the gap", "spin": "majority", "mean_eV": 2.95, "range_eV": [2.83, 3.05], "filled_percent": 0, "on_the_dopant_percent": 32}, {"shell": "d", "lies": "in the conduction band", "spin": "minority", "mean_eV": 3.42, "range_eV": [3.02, 4.31], "filled_percent": 0, "on_the_dopant_percent": 48}, {"shell": "d", "lies": "in the conduction band", "spin": "majority", "mean_eV": 3.61, "range_eV": [3.46, 3.98], "filled_percent": 0, "on_the_dopant_percent": 33}], "energies_looked_at_eV": [-1.1, 6.5], "notes": ["The cell's own gap is narrower than that between these edges, since other states lie between them."]}, "LAK, a meta-GGA made for gaps and bonding": {"k_mesh": "3×3×3, through Γ", "spin": "It was started with a moment, and the array's moments are all parallel. An edge's level is the two spins' mean.", "outcome": "It gives no free carriers.", "moment_bohr_magnetons": {"cell": 1.0, "in_the_dopant's_sphere": 1.32, "in_its_neighbours'": -0.15}, "undoped_gap_eV": 3.008, "conduction_edge": {"shift_eV": -0.075, "weight_kept_percent": 71, "on_the_dopant_percent": 9.7, "split_in_the_minority_spin_between": [{"shift_eV": -0.296, "weight_percent": 25}, {"shift_eV": 0.011, "weight_percent": 46}, {"shift_eV": 0.065, "weight_percent": 16}], "minority_spin_over_majority_eV": -0.007}, "valence_edge": {"note": "It isn't well defined, since the dopant spreads its weight over levels that lie well apart.", "split_in_the_majority_spin_between": [{"shift_eV": -0.121, "weight_percent": 60}, {"shift_eV": 0.041, "weight_percent": 7}, {"shift_eV": 0.154, "weight_percent": 19}]}, "gap_between_the_cell's_filled_and_empty_bands_at_the_k_points_run_eV": 1.109, "impurity_bands_in_the_gap": [{"spin": "minority", "mean_eV": 0.16, "range_eV": [0.09, 0.21], "filled_percent": 100, "on_the_dopant_percent": 51, "on_its_neighbours_percent": 15, "can_hold_electrons": 1}, {"spin": "majority", "mean_eV": 0.31, "range_eV": [0.27, 0.34], "filled_percent": 100, "on_the_dopant_percent": 67, "on_its_neighbours_percent": 8, "can_hold_electrons": 1}, {"spin": "minority", "mean_eV": 0.52, "range_eV": [0.44, 0.64], "filled_percent": 100, "on_the_dopant_percent": 48, "on_its_neighbours_percent": 20, "can_hold_electrons": 1}, {"spin": "majority", "mean_eV": 0.73, "range_eV": [0.58, 0.87], "filled_percent": 100, "on_the_dopant_percent": 79, "on_its_neighbours_percent": 3, "can_hold_electrons": 2}, {"spin": "minority", "mean_eV": 0.93, "range_eV": [0.89, 0.95], "filled_percent": 100, "on_the_dopant_percent": 65, "on_its_neighbours_percent": 13, "can_hold_electrons": 1}, {"spin": "minority", "mean_eV": 1.5, "range_eV": [1.45, 1.53], "filled_percent": 100, "on_the_dopant_percent": 73, "on_its_neighbours_percent": 8, "can_hold_electrons": 1}, {"spin": "majority", "mean_eV": 2.87, "range_eV": [2.64, 2.98], "filled_percent": 0, "on_the_dopant_percent": 33, "on_its_neighbours_percent": 17, "can_hold_electrons": 1}], "dopant's_own_levels": [{"shell": "d", "lies": "in the gap", "spin": "minority", "mean_eV": 0.33, "range_eV": [0.09, 0.64], "filled_percent": 100, "on_the_dopant_percent": 50}, {"shell": "d", "lies": "in the gap", "spin": "majority", "mean_eV": 0.4, "range_eV": [-0.33, 0.87], "filled_percent": 100, "on_the_dopant_percent": 68}, {"shell": "d", "lies": "in the gap", "spin": "minority", "mean_eV": 0.93, "range_eV": [0.89, 0.95], "filled_percent": 100, "on_the_dopant_percent": 65}, {"shell": "d", "lies": "in the gap", "spin": "minority", "mean_eV": 1.5, "range_eV": [1.45, 1.53], "filled_percent": 100, "on_the_dopant_percent": 73}, {"shell": "d", "lies": "in the gap", "spin": "majority", "mean_eV": 2.89, "range_eV": [2.78, 2.98], "filled_percent": 0, "on_the_dopant_percent": 33}, {"shell": "d", "lies": "in the conduction band", "spin": "minority", "mean_eV": 3.4, "range_eV": [2.89, 4.1], "filled_percent": 0, "on_the_dopant_percent": 45}, {"shell": "d", "lies": "in the conduction band", "spin": "majority", "mean_eV": 3.54, "range_eV": [3.41, 3.86], "filled_percent": 0, "on_the_dopant_percent": 35}], "energies_looked_at_eV": [-1.3, 6.3]}, "no_result": {"HSE06": "One of its runs crashed, or ran out of time or memory."}, "agreement": "The methods agree on the number of free carriers."}, "run_times": ["PBEsol relaxation of a doped cell in VASP, 9 runs (72 atoms): 494 to 1,689 s each on 8 vCPUs (AMD EPYC).", "r²SCAN relaxation of a doped cell in VASP, 6 runs (72 to 128 atoms): 864 to 3,743 s each on 32 vCPUs (AMD EPYC).", "r²SCAN bands of the doped cell in VASP (128 atoms): 2,066 s on 32 vCPUs (AMD EPYC).", "r²SCAN bands of the undoped cell in VASP (128 atoms): 556 s on 32 vCPUs (AMD EPYC).", "TASK bands of the doped cell in VASP (128 atoms): 1,193 s on 32 vCPUs (AMD EPYC).", "TASK bands of the undoped cell in VASP (128 atoms): 659 s on 32 vCPUs (AMD EPYC).", "LAK bands of the doped cell in VASP (128 atoms): 1,789 s on 32 vCPUs (Intel Xeon).", "LAK bands of the undoped cell in VASP (128 atoms): 615 s on 32 vCPUs (AMD EPYC).", "the doped cell's bands in VASP, with no result as it passed its time limit: 43,204 s on 32 vCPUs (AMD EPYC).", "r²SCAN stress of the doped cell in VASP (128 atoms): 4,634 s on 32 vCPUs (Intel Xeon).", "r²SCAN stress of the undoped cell in VASP (128 atoms): 733 s on 32 vCPUs (AMD EPYC)."]}